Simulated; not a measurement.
{"formula": "TbNiIn", "space_group": "P-62m", "property": "shifts of the vibrations at Γ with pressure", "method": {"name": "harmonic modes at Γ, from force constants by perturbation theory in r²SCAN, in cells with 2% less and more volume, with the shape and atoms relaxed", "program": "Our DFT code, with our own scripts for the modes and their slopes", "known_error": "In our only test on a metal, Sb, the slope was nearly twice the measured one, while in 14 insulators without moments, half of 62 measured slopes, all under 10 cm⁻¹ per GPa, were met within 0.4."}, "notes": ["A Grüneisen parameter is −d ln ν/d ln V, and a slope is that times the frequency over the bulk modulus, both at zero pressure and 0 K.", "In our tests, two codes' Grüneisen parameters differed by up to 0.15 for lines above 170 cm⁻¹, and mostly by up to 0.4 for those from 90 to 150, and none under 90 was compared. For a line near 90 cm⁻¹ that pressure softens fast, they were −5.9 and −4.4.", "In our tests on 20 non-magnetic metals in r²SCAN, 1.5 times the k-points along each axis changed the highest line's Grüneisen parameter by 3% or less in 18, and by 10 and 14% in the other two.", "The k-points can move a metal's low modes far: in our tests a denser mesh raised one by half in one metal, and made a large imaginary one real in another.", "Our tests of these vibrations against measurement had no crystal with a partly filled 4f shell in the core.", "The remaining notes are on the crystal's structure and ground state.", "Tb is calculated as trivalent, with its 4f electrons held in the core, so their moment and levels are left out. Its PAW file is pslibrary's, regenerated with an added f projector that was set by agreement with VASP."], "caution": "Some of these results are doubtful; see the notes after them.", "structure": {"cell": {"a": 7.425, "c": 3.77}, "sites": [["Tb", "3f", 0.4119, 0, 0], ["Ni", "1a", 0, 0, 0], ["Ni", "2d", "1/3", "2/3", 0.5], ["In", "3g", 0.7472, 0, 0.5]], "relaxed_in": "r²SCAN", "starting_structure": "a calculated one from the Materials Project"}, "values": {"highest_mode_slope_cm-1_per_GPa": 4.4, "highest_mode_gruneisen_parameter": 2.08, "least_gruneisen_parameter_of_modes_from_50_cm-1": 1.2, "modes": [{"frequency_cm-1": 76, "symmetry": "A2′", "allowed_in": "neither Raman nor infrared", "gruneisen_parameter": 1.8, "slope_cm-1_per_GPa": 1.5, "kinetic_energy_and_motion": "Tb 51%, In 49%"}, {"frequency_cm-1": 82, "symmetry": "E′", "allowed_in": "Raman and infrared", "gruneisen_parameter": 1.6, "slope_cm-1_per_GPa": 1.4, "kinetic_energy_and_motion": "Tb 80%"}, {"frequency_cm-1": 83, "symmetry": "A1′", "allowed_in": "Raman", "gruneisen_parameter": 1.7, "slope_cm-1_per_GPa": 1.6, "kinetic_energy_and_motion": "Tb 76%, In 24%"}, {"frequency_cm-1": 87, "symmetry": "E″", "allowed_in": "Raman", "gruneisen_parameter": 1.8, "slope_cm-1_per_GPa": 1.7, "kinetic_energy_and_motion": "Tb 94%"}, {"frequency_cm-1": 102, "symmetry": "E′", "allowed_in": "Raman and infrared", "gruneisen_parameter": 1.2, "slope_cm-1_per_GPa": 1.4, "kinetic_energy_and_motion": "In 54%, Ni 32%"}, {"frequency_cm-1": 119, "symmetry": "E″", "allowed_in": "Raman", "gruneisen_parameter": 1.8, "slope_cm-1_per_GPa": 2.2, "kinetic_energy_and_motion": "In 94%"}, {"frequency_cm-1": 123, "symmetry": "A2″", "allowed_in": "infrared", "gruneisen_parameter": 1.2, "slope_cm-1_per_GPa": 1.5, "kinetic_energy_and_motion": "In 45%, Ni 30%, Tb 25%"}, {"frequency_cm-1": 131, "symmetry": "E′", "allowed_in": "Raman and infrared", "gruneisen_parameter": 2.2, "slope_cm-1_per_GPa": 3.1, "kinetic_energy_and_motion": "Ni 74%, Tb 22%"}, {"frequency_cm-1": 133, "symmetry": "A1″", "allowed_in": "neither Raman nor infrared", "gruneisen_parameter": 1.7, "slope_cm-1_per_GPa": 2.4, "kinetic_energy_and_motion": "Ni 100%"}, {"frequency_cm-1": 137, "symmetry": "A2″", "allowed_in": "infrared", "gruneisen_parameter": 2.2, "slope_cm-1_per_GPa": 3.3, "kinetic_energy_and_motion": "Ni 72%, Tb 27%"}, {"frequency_cm-1": 138, "symmetry": "E′", "allowed_in": "Raman and infrared", "gruneisen_parameter": 2.3, "slope_cm-1_per_GPa": 3.4, "kinetic_energy_and_motion": "Ni 87%"}, {"frequency_cm-1": 138, "symmetry": "A2′", "allowed_in": "neither Raman nor infrared", "gruneisen_parameter": 1.8, "slope_cm-1_per_GPa": 2.7, "kinetic_energy_and_motion": "In 51%, Tb 49%"}, {"frequency_cm-1": 146, "symmetry": "E′", "allowed_in": "Raman and infrared", "gruneisen_parameter": 2.1, "slope_cm-1_per_GPa": 3.3, "kinetic_energy_and_motion": "In 44%, Ni 31%, Tb 25%"}, {"frequency_cm-1": 163, "symmetry": "A1′", "allowed_in": "Raman", "gruneisen_parameter": 1.8, "slope_cm-1_per_GPa": 3.2, "kinetic_energy_and_motion": "In 76%, Tb 24%"}, {"frequency_cm-1": 167, "symmetry": "E′", "allowed_in": "Raman and infrared", "gruneisen_parameter": 2.1, "slope_cm-1_per_GPa": 3.8, "kinetic_energy_and_motion": "Ni 52%, In 44%"}, {"frequency_cm-1": 198, "symmetry": "A2″", "allowed_in": "infrared", "gruneisen_parameter": 2.08, "slope_cm-1_per_GPa": 4.4, "kinetic_energy_and_motion": "Ni 80%, In 19%"}], "bulk_modulus_GPa": 93, "percent_change_of_axes_for_1_percent_of_volume": {"a": 0.3, "c": 0.4}}, "ground_state": {"method": "r²SCAN", "program": "our DFT code", "energy_above_hull_meV_per_atom": 5, "magnetic_order_without_4f_moments": "none"}, "notes_on_the_results": {"notes": ["If it's really a metal, free electrons largely hide the infrared lines.", "A separate calculation of its harmonic spectrum, by frozen waves, found no imaginary mode at its own wavevectors.", "The remaining notes are on the crystal's structure and ground state.", "Learned potentials relaxed some other structures of this formula and put them higher, and DFT didn't calculate them, so one may still be lower."]}, "run_times": {"this_property": ["Our DFT code, r²SCAN relaxation in a fixed cell, 7 runs (9 atoms, 637 k-points): from 14 s (1 step) to 30 s (3 steps) on 16 vCPUs, summing to 2.4 min.", "Our DFT code, r²SCAN DFPT Γ-point phonons with their ground state, 3 runs (9 atoms, 637 k-points): 30 to 42 min each on 16 vCPUs (Intel Xeon), summing to 1.7 h.", "Together these used 28 vCPU-hours."]}}